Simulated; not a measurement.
{"step": "SiH2Cl2* → SiH2Cl* + Cl*", "face": "Mo₅Si₃(110)", "about": "Part of a network of reactions for the thermal atomic layer deposition of Mo5Si3 on itself. The slab was cut from the crystal at rev-vdW-DF2's lattice (a = 9.661, c = 4.905 Å), and is 6.8 Å thick, with its lowest 39% of atoms held and Si outermost. In rev-vdW-DF2 it had the lowest surface energy of 18 endings of 3 low-index faces that aren't polar, each in its smallest cell, at chemical potentials midway between those of the film's equilibria with its two neighbouring solids. In rev-vdW-DF2's tests of this slab with Cl, CO and an adatom, a finer k-mesh than the energies' moved an energy of adsorption by up to 0.01 eV (0.7%), a wider cell (where the site was the same) by 0.010 eV (0.5%), and more held layers by 0.11 eV (5.8%), where the percentages are of those energies' mean size.", "method": "Plane-wave PAW DFT in our DFT code. rev-vdW-DF2 made the structures and vibrations, from starts that learned potentials proposed, and r²SCAN+rVV10, optB88-vdW and RPBE are single points on those structures. optB88-vdW is close kin to rev-vdW-DF2, so their agreement shows little, and RPBE has no dispersion, so it binds large fragments too weakly. A star marks what is adsorbed. Each fragment is alone in its cell on a clean face, where a film that grows is crowded and rough. Energies are electronic, with no zero-point energy unless they say so. The slab is Mo30Si24, with its lowest 21 atoms held, in a cell of 1.01 nm² by 22.5 Å, with a dipole correction. Its k-mesh is 2×2 shifted for structures and 3×3 for energies, which are extrapolated from a Gaussian smearing of 0.2 eV. Each energy had a search for lower electronic states. rev-vdW-DF2's also tested for a magnet, and the other methods have spin only where it found one. Wavenumbers are with the slab held still, so by the reduced mass the stretch of a bond to one of its atoms is too low, by up to about half where that atom is much the lighter. Reactants and products are each at their lowest found, and apart, from runs that aren't among those timed here. For a metal complex that any cycle doses, a whole silane, H2, O2, O3 and N2O, that is only among the forms in which it lands from the gas. Free molecules and solids were relaxed in rev-vdW-DF2 too, in cells and meshes of their own, and each method has one cutoff for them and the slab. Atoms count as bonded within 1.22 times the sum of their covalent radii plus 0.1 Å, and hollows of different stacking aren't told apart.", "search": "The learned potential PET-MAD began 18 scans and 40 guesses with the bonds half made, and refined the lowest, which it also tried at 24 other places. Another learned potential climbed from 32 copies of the lowest tops. DFT tried 2 of the lowest paths, and a lower one may exist. Moves between sites and conformers are taken to be faster than the step. One calculator jumped between all these structures, which is the likely cause of any warning on its trajectory's energy.", "known_errors": ["Against 15 barriers of small molecules on Ru, Rh, Ir and NiAl, derived from measurements (three are those of functionals that match molecular beams, one of them RPBE), the mean absolute error was 0.41 eV (46% of the mean size) in rev-vdW-DF2, 0.50 (55%) in r²SCAN+rVV10, 0.35 (39%) in optB88-vdW and 0.16 (18%) in RPBE. On average rev-vdW-DF2 put the 7 from the gas 0.56 eV (77%) too low, the 5 splittings on the surface 0.29 eV (31%) too low and the 3 recombinations 0.28 eV (22%) too high. In rev-vdW-DF2, 29 differences between them of over 0.2 eV (0.87 on average) were 58% off, and 86% had the right sign. So rev-vdW-DF2 missed our pass mark (0.2 eV and 25%, with differences under 50% off and 85% right in sign). RPBE met it. Trends between faces are barely tested. No measured case had a halogen, a precursor or a large ligand, or was on Mo or a silicide.", "A random 162 steps were searched again on PET-MAD alone, about three times as hard and from another seed. In rev-vdW-DF2 its top was over 0.1 eV lower (about 14% of a typical barrier) in 24, and that much higher in 11. Only 10 of the lower ones were converged saddles that lead to the products, and those were at most 0.5 eV lower.", "As a test of the program alone, VASP made r²SCAN+rVV10 single points on the same structures for 1099 steps of smaller fragments without spin. Its barriers differed from our DFT code's by a mean 0.004 eV (0.6% of their mean size), and by at most 0.03."], "outcome": "The top is a saddle that was converged on DFT's forces, with a negative curvature along its mode. DFT relaxations from its two sides gave the structures before and after it. Those could stop at 0.05 eV/Å, so either may be a shelf and no true minimum.", "top_above_the_reactants_eV": {"rev-vdW-DF2": 1.06, "r²SCAN+rVV10": 1.18, "optB88-vdW": 1.09, "RPBE": 1.19, "range": "0.13 eV, 12% of their mean size (0.12 eV without RPBE)"}, "top_above_the_free_molecule_eV": {"rev-vdW-DF2": -0.31, "r²SCAN+rVV10": -0.32, "optB88-vdW": -0.18, "RPBE": 0.72, "range": "1.04 eV, 272% of their mean size (0.14 eV without RPBE)", "signs": "differ, but only by RPBE's"}, "reaction_energy_eV": {"rev-vdW-DF2": -0.91, "r²SCAN+rVV10": -0.88, "optB88-vdW": -0.99, "RPBE": -0.8, "range": "0.19 eV, 21% of their mean size (0.11 eV without RPBE)", "signs": "agree"}, "rates": {"about": "By transition-state theory, at kT/h over the highest in free energy of the top and the two sides, with no tunnelling, diffusion or count of equivalent paths. Where two fragments meet, a constant is per site, and is to be multiplied by both coverages. The adsorbate's atoms vibrate harmonically on a rigid slab, with imaginary modes and those under 50 cm⁻¹ raised to that, which understates the entropy of what is loosely bound.", "°C": [200, 300, 400], "forward": {"rev-vdW-DF2_zero_point_change_to_the_top_eV": -0.03, "rev-vdW-DF2_prefactor_over_the_top_at_300_°C_per_s": "3.5e+12", "log10_rate_constant_per_s": {"rev-vdW-DF2": [1.5, 3.4, 4.8], "r²SCAN+rVV10": [0.2, 2.4, 3.9], "optB88-vdW": [1.1, 3.1, 4.6], "RPBE": [0.1, 2.3, 3.9], "range": [1.4, 1.1, 0.9], "range_without_RPBE": [1.3, 1.0, 0.9]}}, "backward": {"rev-vdW-DF2_zero_point_change_to_the_top_eV": -0.06, "rev-vdW-DF2_prefactor_over_the_top_at_300_°C_per_s": "6.0e+12", "log10_rate_constant_per_s": {"rev-vdW-DF2": [-7.7, -4.1, -1.6], "r²SCAN+rVV10": [-8.6, -4.8, -2.2], "optB88-vdW": [-8.8, -5.0, -2.4], "RPBE": [-7.8, -4.2, -1.6], "range": [1.1, 0.9, 0.8], "range_without_RPBE": [1.1, 0.9, 0.8]}}, "from_the_gas": {"about": "Of an ideal gas that is trapped at every collision, and then either leaves or takes this step, on 15 sites a nm².", "collisions_per_site_and_s_at_10_Pa": [8000.0, 7300.0, 6700.0], "log10_chance_per_collision": {"rev-vdW-DF2": [-0.9, -1.4, -1.7], "r²SCAN+rVV10": [-0.8, -1.3, -1.6], "optB88-vdW": [-2.2, -2.5, -2.7], "RPBE": [-11.9, -10.4, -9.4], "range": [11.1, 9.1, 7.8], "range_without_RPBE": [1.4, 1.2, 1.1]}}}, "in_rev-vdW-DF2": {"apart": {"SiH2Cl2*": "Si to 2 Mo; H to 1 Mo (×2)", "Cl*": "Cl to 2 Mo", "SiH2Cl*": "Si to 2 Mo; H to 1 Mo"}, "along_the_path": {"before": {"eV_against_the_top_on_the_structures_mesh": -0.97, "parting_Cl1–Si2_Å": 2.09, "bonded": "Si to 2 Mo; H to 1 Mo (×2)"}, "top": {"eV_against_the_top_on_the_structures_mesh": 0.0, "parting_Cl1–Si2_Å": 2.88, "bonded": "Cl to 1 Si; Si to 2 Mo and 1 Si; H to 1 Mo (×2)"}, "after": {"eV_against_the_top_on_the_structures_mesh": -1.3, "parting_Cl1–Si2_Å": 5.85, "bonded": "Cl to 2 Mo; Si to 2 Mo and 1 Si; H to 1 Mo (×2)"}}, "at_the_top": {"bonds_to_the_slab_Å": {"Cl1–Si(s)": [2.33], "Si2–Mo(s)": [2.4, 2.4], "Si2–Si(s)": [2.92], "H3–Mo(s)": [1.8], "H4–Mo(s)": [1.8]}, "own_bonds_Å": {"Si2–H3": 1.7, "Si2–H4": 1.7, "Si2–Cl5": 2.04}, "bader_charge_e": -0.79, "bader_charges_e": {"Cl1": -0.68, "Si2": 1.49, "H3": -0.44, "H4": -0.44, "Cl5": -0.71}, "work_function_eV": {"clean": 4.92, "with_it": 4.91}, "d_band_centre_of_the_bonded_atoms_when_clean_eV": -0.32, "largest_move_of_a_slab_atom_Å": 0.2, "wavenumbers_cm-1": "154i 53 59 101 128 190 195 225 519 547 600 948 989 1586 1589", "structure_Å": "Cl1 0.00 0.00 1.56; Si2 -2.07 1.92 1.01; H3 -2.55 0.29 0.88; H4 -0.49 2.52 0.88; Cl5 -2.60 2.41 2.91; Si(s) 0.00 0.00 -0.77; Si(s) -3.68 3.42 -0.92; Mo(s) -0.85 2.80 -0.86; Mo(s) -2.86 0.64 -0.86"}}, "doubts": ["Some of these results are doubtful; see the notes after them."], "notes_on_the_results": {"doubts": ["On PET-MAD the molecule broke as it landed in 16 of 112 tries, so it probably also has a faster way to split than this one."]}, "run_times": ["a search for a fragment's poses with the learned potential PET-MAD (59 atoms): 661 s on 16 vCPUs (Intel Xeon).", "a search for a step's saddles with the learned potential PET-MAD (59 atoms): 650 s on 16 vCPUs (Intel Xeon).", "rev-vdW-DF2 search for a saddle and its ends in our DFT code, with the learned potential PET-MAD choosing the steps, 2 runs (59 atoms): 264 to 3,562 s each on 16 vCPUs (AMD EPYC, Intel Xeon).", "rev-vdW-DF2 relaxation of a slab in our DFT code (54 atoms): 20 s on 16 vCPUs (AMD EPYC).", "rev-vdW-DF2 single point on a slab in our DFT code, with a search for lower electronic states, 3 runs (54 to 59 atoms): 14 to 211 s each on 16 vCPUs (AMD EPYC, Intel Xeon).", "r²SCAN+rVV10 single point on a slab in our DFT code, with a search for lower electronic states, 2 runs (54 to 59 atoms): 105 to 127 s each on 16 vCPUs (Intel Xeon).", "optB88-vdW single point on a slab in our DFT code, with a search for lower electronic states, 2 runs (54 to 59 atoms): 19 to 27 s each on 16 vCPUs (AMD EPYC, Intel Xeon).", "RPBE single point on a slab in our DFT code, with a search for lower electronic states, 2 runs (54 to 59 atoms): 16 to 137 s each on 16 vCPUs (AMD EPYC, Intel Xeon).", "searches for saddles and their ends with a learned potential, and not DFT (59 atoms): 21 s on one shared H100.", "rev-vdW-DF2 force constants of an adsorbate by finite differences in our DFT code (59 atoms): 523 s on 16 vCPUs (Intel Xeon)."]}